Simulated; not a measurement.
{"formula": "Fe4Te3S", "space_group": "P4mm", "property": "band gap", "method": {"name": "HSE06, without phonons or spin–orbit coupling, but for the values that name the coupling", "program": "dft", "known_error": "In our tests on 44 magnetic insulators of 3d metals, HSE06 missed the measured gap, mostly an edge of absorption, by 0.7 eV on average, and was usually too wide."}, "notes": ["Whether the gap is direct is judged in the zone of the magnetic cell, which is twice as large as the crystal's primitive cell and folds its bands.", "HSE06 can open a false gap in a magnetic chalcogenide, pnictide or intermetallic compound of V, Cr, Fe, Co or Ni that is really a metal, or make a real gap far too wide: in one of our tests three times the measured one.", "That is with the moments along c, and is only an estimate, since a magnet's band edges may be other states in the two methods.", "The remaining notes are on the crystal's structure and ground state.", "In square sheets of Fe in tetrahedra, r²SCAN gives moments that are too large, and often a gap. Real crystals with such sheets are mostly metals, with smaller moments or, as in FeSe and LiFeAs, no magnetic order.", "r²SCAN+rVV10 can choose the wrong magnetic order, or give one to a crystal that really has none."], "caution": "The crystal's structure or ground state is in some doubt; see the notes after the results.", "structure": {"cell": {"a": 3.966, "c": 11.863}, "sites": [["Fe", "2c", 0.5, 0, 0], ["Fe", "2c", 0.5, 0, 0.471], ["Te", "1a", 0, 0, 0.1421], ["Te", "1a", 0, 0, 0.6139], ["Te", "1b", 0.5, 0.5, 0.8574], ["S", "1b", 0.5, 0.5, 0.3726]], "relaxed_in": "r²SCAN+rVV10", "starting_structure": "a calculated one from the Alexandria database"}, "values": {"band_gap_eV": 1.01, "gap_type": "direct", "least_direct_gap_eV": 1.01, "band_gap_with_spin_orbit_eV": 1.0}, "ground_state": {"method": "r²SCAN+rVV10", "program": "dft", "energy_above_hull_meV_per_atom": 3, "band_gap_eV": 0.37, "band_gap_with_spin_orbit_eV": 0.36, "magnetic_order": "antiferromagnetic"}, "notes_on_the_results": {"notes": ["The gap with spin–orbit coupling is HSE06's, less the 0.01 eV that the coupling takes from the gap in r²SCAN+rVV10 on this structure.", "The coupling changes the ground state's gap by at most a third, and on average narrows its direct gaps by under a third of the least one, so the bands are taken not to be inverted by it.", "The remaining notes are on the crystal's structure and ground state.", "Learned potentials relaxed some other structures of this formula and put them higher, and DFT didn't calculate them, so one may still be lower.", "In its magnetic order, a distortion strains the crystal by up to 3.0%, which is averaged out in the structure that is given."]}, "run_times": {"this_property": ["HSE06 single point with band energies (16 atoms, 25 k-points, bands at 9 k-points, spin-polarised): 59 s on 16 vCPUs (AMD EPYC)."]}}